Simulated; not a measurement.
{"formula": "CaMg15", "space_group": "P-6m2", "property": "optical response and colour of a metal", "method": {"name": "r²SCAN", "program": "dft", "known_error": "In our tests on 21 metals, its reflectance near 633 nm missed the measured one by 4 percentage points in the median, but by 19 to 28 in copper, TiN and AuAl₂, and in an earlier test by 38 in VN."}, "notes": ["The spectrum is that of independent particles, without local fields or spin–orbit coupling. The free electrons' damping isn't calculated, but taken as 0.1 eV. The transitions between bands are smeared by 0.1 eV, and their lifetimes, which would smooth peaks and dips, are left out.", "A reflectance is a flat surface's at normal incidence, and the colour is that of its mirror reflection in daylight. They and ε are means over polarisations. The film is free-standing and has that mean ε, and the sunlight is AM1.5G. The sphere is far smaller than the wavelength, and a value for a range is a mean over photon energy.", "The lowest plasmon is taken as the first energy at which ε₁ rises through zero with an ε₂ under 2, or under 5 if that zero is sharp. The strongest peak of energy loss can lie far higher. Over 8 eV ε₁ often grazes zero, so the plasmon can be many eV wide, and another zero could have counted. Its energy hasn't been tested against measurement."], "values": {"unscreened_plasma_energy_of_free_electrons_eV": 5.33, "least_unscreened_plasma_energy_over_polarisations_eV": 4.49, "polarisation_of_plasmon_and_onset": "across c", "lowest_plasmon_eV": 10.67, "interband_onset_eV": null, "reflectance_percent": {"450 nm": 88, "550 nm": 89, "633 nm": 90, "650 nm": 90}, "permittivity_at_633_nm": {"ε1": -26, "ε2": 7.9}, "interband_ε2": {"0.5 eV": 163, "0.75 eV": 118, "1 eV": 58, "1.25 eV": 28, "1.5 eV": 16, "2 eV": 7.2, "3 eV": 2.9, "5 eV": 0.78}, "plasmonic_quality_−ε1/ε2_at_633_nm": 3.3, "colour_CIELAB": {"L*": 96, "a*": 0, "b*": 1, "C*": 1}, "sunlight_absorbed_by_an_opaque_piece_percent": 11, "daylight_through_a_10_nm_film_percent": 29, "width_of_hyperbolic_range_eV": 0.0, "absorption_of_a_small_sphere_in_water_um2_per_um3": {"400 to 700 nm": 7.1, "700 to 1350 nm": 1.1}, "mean_interband_ε2_from_800_to_2500_nm": 71}, "structure": {"cell": {"a": 6.486, "c": 10.42}, "sites": [["Ca", "1a", 0, 0, 0], ["Mg", "1b", 0, 0, 0.5], ["Mg", "2h", "1/3", "2/3", 0.2438], ["Mg", "3j", 0.5044, 0.4956, 0], ["Mg", "3k", 0.4983, 0.5017, 0.5], ["Mg", "6n", 0.8317, 0.1683, 0.2572]], "relaxed_in": "r²SCAN", "starting_structure": "a calculated one from the Materials Project"}, "ground_state": {"method": "r²SCAN", "program": "dft", "energy_above_hull_meV_per_atom": 37, "magnetic_order": "none"}, "notes_on_the_results": {"notes": ["The free electrons' plasma energy is 5.33 eV (5.7 across c and 4.5 along c). The plasmon is given for light polarised across c, where the crystal conducts best. With the transitions between bands, the lowest plasmon lies at 10.67 eV, where that polarisation's ε₁ rises through zero and ε₂, with the free electrons' part, is 0.07.", "For light polarised across c, the ε₂ of the transitions between bands is already over 1 at 0.3 eV, the lowest energy that is looked at, so no onset is given. But it falls under 1 higher up. Counting only energies below 5 eV, it stays there longest from 4.59 eV, and that stretch lasts up to 20 eV, as far as is looked. A clear window, in which it stays under 1 just above the plasmon, is looked for only where the plasmon lies under 5 eV.", "The absorption of a small sphere of it in water has no strong, clear peak between 0.5 and 5 eV, but rises to 667 μm² per μm³ by 5 eV. The sphere's plasmon needs ε₁ near −3.5 and a small ε₂."]}, "run_times": {"this_property": ["r²SCAN single point with independent-particle optics (16 atoms, 245 k-points, 197 bands, k·p interpolation between the k-points): 2.3 min on 4 vCPUs (AMD EPYC)."]}}